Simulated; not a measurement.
{"formula": "Ba2GdFeO6", "space_group": "Fm-3m", "property": "Bader charges", "method": {"name": "r²SCAN+U (U = 2.5 eV on Fe), with Bader's analysis of the density", "program": "our DFT code", "known_error": "In our tests on over 100 crystals, our DFT code's and VASP's mean charges of an element differed by 0.01 e in the median, and by about 0.3 e at most, in perchlorates, where our DFT code's match a calculation with all the electrons."}, "notes": ["A Bader charge is not an oxidation state: in a salt it's usually smaller, and in an alloy it also counts how the atoms share the space.", "Our own script averages the atoms' charges, and gives any maximum of the density on a bond between two like atoms of a non-metal or metalloid to those atoms.", "The remaining notes are on the crystal's structure and ground state.", "In our tests on oxides, the gap in r²SCAN with a U missed measured ones by 0.5 eV on average, and was about as often too wide as too narrow.", "r²SCAN+U can choose the wrong magnetic order, or give one to a crystal that really has none."], "values": {"mean_charges_e": {"Ba": 1.58, "Gd": 2.08, "Fe": 2.02, "O": -1.21}, "mean_basin_volumes_Å3": {"Ba": 21.9, "Gd": 13.5, "Fe": 6.3, "O": 12.8}}, "structure": {"cell": {"a": 8.251}, "sites": [["Ba", "8c", 0.25, 0.25, 0.25], ["Gd", "4a", 0, 0, 0], ["Fe", "4b", 0.5, 0.5, 0.5], ["O", "24e", 0.272, 0, 0]], "relaxed_in": "r²SCAN+U (U = 2.5 eV on Fe)", "starting_structure": "a calculated one from the Alexandria database"}, "ground_state": {"method": "r²SCAN+U", "program": "our DFT code", "energy_above_hull_meV_per_atom": 14, "magnetic_order": "antiferromagnetic"}, "run_times": {"this_property": ["Our DFT code, r²SCAN+U single point with Bader charges (20 atoms, 216 k-points, spin-polarised): 49 s on 16 vCPUs (Intel Xeon)."]}}